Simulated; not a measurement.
{"formula": "GeSi", "crystal": "ordered SiGe", "space_group": "F-43m", "property": "how much a point defect lowers the lattice thermal conductivity", "of": {"defect": "Rh on Si's site", "site": "4c (0.25, 0.25, 0.25)", "charge": 0, "unpaired_electrons": 1, "guest's_distance_from_that_site_in_r²SCAN_Å": 0.07, "masses_amu": {"Rh": 102.9, "Si": 28.1}, "1e20_per_cm3_as_percent_of_the_atoms": 0.21}, "series": ["Defects on Si's site in ordered SiGe, at a charge of 0, as scatterers of heat", "Rh on Si's site in ordered SiGe, at each charge, as a scatterer of heat", "Rh on Si's site in different crystals, at a charge of 0, as a scatterer of heat"], "method": {"programs": "VASP 6.6.1 for the forces, phono3py 4.13 for three-phonon scattering and the Boltzmann equation, FourPhonon 1.3 for four-phonon scattering, and our own scripts for the sum over the three lowest branches, isotope scattering (by Tamura's formula), relaxations, force constants and T-matrix", "steps": ["The defect's spin and starting structure were taken from a separate search of ours in VASP, among several structures. By that search's energies in r²SCAN, set against HSE06's band edges, this is its stable charge for Fermi levels from 0.43 to 0.88 eV above the valence-band top, in a gap of 1.09 eV.", "It was relaxed in r²SCAN in supercells of 64 and 216 sites, and from r²SCAN's structure in HSE06 and in PBEsol in 64, each at that method's own lattice constants, with its spin held. Since one k-point can distort a defect in the small supercell, r²SCAN relaxed it there with 4 symmetric ones, and the force that one alone then leaves was taken out of the other two methods' relaxations. Its distances and stretching constants are given for the large supercell in r²SCAN, and for the small one in the other two. ", "In each of those, force constants were calculated for the guest and its first neighbours, and for any far-moved or spin-bearing atoms and their neighbours, by moves of ±0.02 Å, with symmetry used for equivalent atoms. In r²SCAN's small supercell that was done for the nearest 17 atoms, out to about the second neighbours, and every method takes the outer ones' part from there. HSE06 and PBEsol take the change from the small supercell to the large one from r²SCAN. Further out, to about 11 Å, the change in the force constants comes from the defect's strain and the pure crystal's third-order constants.", "Each phonon's rate of scattering is the T-matrix's, which holds to all orders for one defect in an endless crystal (after Mingo and others, 2010). It's averaged over the defect's orientations, multiplied by the concentration, and added to the phonon's other rates. A rate that is given for a frequency is a weighted mean over the phonons within about 12% of it, each scaled to it as the fourth power (or within about 20% and as the square, for the pure crystal's). So near a sharp resonance it can be far from the rate at that very frequency. Mass and bonds interfere, so their separate parts don't add up to the whole. A resonance here is a frequency at which one scattering channel's phase shift rises through an odd multiple of π/2, where that channel scatters as strongly as it can. It may be sharp or very broad, and is counted only if the shift goes on by at least 0.1π before it falls back. The shifts are found with the crystal's spectrum smoothed over about 0.2% of its highest frequency, so a resonance that needs a sharper feature of that spectrum, such as a flat band's edge, isn't counted. In 200 tests on coarser grids of frequencies and wavevectors, 96% gave the same result within 3%. In the others the lowest resonance moved by up to 60%, or was found on only one grid.", "The pure crystal was relaxed in each method, at 0 K and with no thermal expansion. HSE06's was relaxed in r²SCAN with the hybrid's change in the forces and stress added, as found in a supercell of 64 atoms.", "Its harmonic force constants come from moving each atom by ±0.02 Å, in r²SCAN in a supercell of 216 atoms. HSE06's and PBEsol's are those, plus the method's own difference from r²SCAN in 64 atoms. Each supercell has one k-point, away from Γ, and a cutoff of 420 eV. The host's Ge has its d shell in the PAW core. The dipoles' long-range part has VASP's Born charges in PBEsol, and the electronic permittivity in r²SCAN from our DFT code.", "Its third- and fourth-order constants were fitted to the forces in small, randomly shaken supercells, in r²SCAN and in PBEsol. HSE06 has no fit of its own. It takes r²SCAN's, with the third order multiplied by 1.01, the ratio of the two methods' cubic forces in one shaken supercell.", "The conductivity is the lattice's alone, with three-phonon, four-phonon and natural isotope scattering, and is a mean over directions unless one is named. Relaxation times were summed over a mesh of 29,791 wavevectors, except in the three lowest branches, which our own script summed over 6,000 distinct ones that crowd towards Γ. There the three- and four-phonon rates are interpolated, with the three-phonon ones near Γ calculated on meshes two and four times as fine. For longer waves than were calculated, both are taken to fall as the square of the frequency. What the full solution of the Boltzmann equation adds to the relaxation times' result was taken from a mesh of 9,261 wavevectors, and the tunnelling between branches was added."], "known_error": "This method missed our pass mark against measurements at 300 K. For 11 impurities that give few free carriers, r²SCAN's added thermal resistivity is typically off by a factor of 1.6, either way, where the mark was 1.5. The worst three are off by 2.5 to 3, and the conductivity itself typically by 22%. Of 21 pairs of their samples that differ clearly, 15 are in the right order. A twelfth impurity gave no result. The change in the force constants is cut off beyond the nearest atoms, in every method alike. Against r²SCAN's own forces for a frozen sound wave, on ten dopants, that put the bonds' part of the scattering off by about 10% in the middle of the acoustic band, and by a typical factor of 1.5 (2.7 at worst) at the lowest frequencies tested, either way. Against published calculations of 12 defects, r²SCAN's added resistivity is within 40% for nine. For three shallow dopants it's about two to four times smaller than theirs, which we haven't explained."}, "results": {"r²SCAN": {"mean_conductivity_at_300_K_W_per_m_K": {"pure": 128, "1e17 per cm³": 125, "1e18 per cm³": 109, "1e19 per cm³": 71.0, "1e20 per cm³": 30.4, "1e21 per cm³": 9.99}, "defects_per_cm3_that_lower_it_by": {"a tenth": 5.8e+17, "half": 1.4e+19}, "with_1e20_defects_per_cm3": {"fall_at_300_K_percent": 76, "added_thermal_resistivity_at_300_K_m_K_per_kW": 25, "conductivity_at_300_K_with_part_of_the_scattering_W_per_m_K": {"the change of mass alone": 67.5, "the change of the bonds alone": 33.9}, "other_conductivities_W_per_m_K": {"at 200 K": {"pure": 194, "with_defects": 40.3}, "at 400 K": {"pure": 95.0, "with_defects": 25.5}, "at 600 K": {"pure": 61.1, "with_defects": 20.0}, "with boundaries that limit free paths to 20 nm, at 300 K": {"pure": 10.5, "with_defects": 7.18}, "with boundaries that limit free paths to 100 nm, at 300 K": {"pure": 29.5, "with_defects": 13.1}, "with boundaries that limit free paths to 1000 nm, at 300 K": {"pure": 73.1, "with_defects": 18.6}}, "below_which_half_of_the_heat_is_carried_by_relaxation_times_at_300_K": {"frequency_THz": {"pure": 2.1}, "free_path_nm": {"pure": 780}}, "mean_scattering_rates_of_phonons_at_300_K_per_ns": {"0.5 THz": {"by_the_defects": 0.29, "by_their_mass_alone": 0.011, "by_their_bonds_alone": 0.28, "in_the_pure_crystal": 0.74}, "1 THz": {"by_the_defects": 11, "by_their_mass_alone": 0.2, "by_their_bonds_alone": 8.8, "in_the_pure_crystal": 1.9}, "1.5 THz": {"by_the_defects": 450, "by_their_mass_alone": 1.5, "by_their_bonds_alone": 300, "in_the_pure_crystal": 2.6}, "2 THz": {"by_the_defects": 110, "by_their_mass_alone": 9.8, "by_their_bonds_alone": 110, "in_the_pure_crystal": 4.0}, "3 THz": {"by_the_defects": 91, "by_their_mass_alone": 45, "by_their_bonds_alone": 84, "in_the_pure_crystal": 22}, "4 THz": {"by_the_defects": 86, "by_their_mass_alone": 21, "by_their_bonds_alone": 79, "in_the_pure_crystal": 33}}}, "lowest_resonance": {"frequency_THz": 1.5}, "the_guest's_neighbours": [{"to": "3 Ge", "distance_Å": 2.38, "stretching_constant_eV_per_Å2": 8.6}, {"to": "1 Ge", "distance_Å": 2.39, "stretching_constant_eV_per_Å2": 8.3}], "Si's_neighbours_in_the_pure_crystal": [{"to": "4 Ge", "distance_Å": 2.4, "stretching_constant_eV_per_Å2": 7.3}], "principal_stiffnesses_against_moving_that_atom_alone_eV_per_Å2": {"Rh": [13.2, 13.2, 15.3], "Si in the pure crystal": [13.1, 13.1, 13.1]}}, "HSE06": {"no_result": "By the symmetry of its structure in HSE06, some of the guest's principal stiffnesses should be equal, but they came out 18% apart. So the force constants that HSE06 takes from r²SCAN don't fit that structure, and no values are given."}, "PBEsol": {"mean_conductivity_at_300_K_W_per_m_K": {"pure": 107, "1e17 per cm³": 105, "1e18 per cm³": 93.5, "1e19 per cm³": 63.2, "1e20 per cm³": 29.2, "1e21 per cm³": 10.1}, "defects_per_cm3_that_lower_it_by": {"a tenth": 7e+17, "half": 1.8e+19}, "with_1e20_defects_per_cm3": {"fall_at_300_K_percent": 73, "added_thermal_resistivity_at_300_K_m_K_per_kW": 25, "conductivity_at_300_K_with_part_of_the_scattering_W_per_m_K": {"the change of mass alone": 60.8, "the change of the bonds alone": 32.2}, "other_conductivities_W_per_m_K": {"at 200 K": {"pure": 168, "with_defects": 39.3}, "at 400 K": {"pure": 77.5, "with_defects": 24.1}, "at 600 K": {"pure": 48.1, "with_defects": 18.3}, "with boundaries that limit free paths to 20 nm, at 300 K": {"pure": 9.7, "with_defects": 6.67}, "with boundaries that limit free paths to 100 nm, at 300 K": {"pure": 26.1, "with_defects": 12.1}, "with boundaries that limit free paths to 1000 nm, at 300 K": {"pure": 61.0, "with_defects": 17.4}}, "below_which_half_of_the_heat_is_carried_by_relaxation_times_at_300_K": {"frequency_THz": {"pure": 1.9}, "free_path_nm": {"pure": 840}}, "mean_scattering_rates_of_phonons_at_300_K_per_ns": {"0.5 THz": {"by_the_defects": 0.34, "by_their_mass_alone": 0.013, "by_their_bonds_alone": 0.32, "in_the_pure_crystal": 0.9}, "1 THz": {"by_the_defects": 14, "by_their_mass_alone": 0.26, "by_their_bonds_alone": 11, "in_the_pure_crystal": 2.1}, "1.5 THz": {"by_the_defects": 310, "by_their_mass_alone": 2.2, "by_their_bonds_alone": 350, "in_the_pure_crystal": 2.7}, "2 THz": {"by_the_defects": 140, "by_their_mass_alone": 25, "by_their_bonds_alone": 64, "in_the_pure_crystal": 7.5}, "3 THz": {"by_the_defects": 82, "by_their_mass_alone": 26, "by_their_bonds_alone": 78, "in_the_pure_crystal": 34}, "4 THz": {"by_the_defects": 87, "by_their_mass_alone": 19, "by_their_bonds_alone": 84, "in_the_pure_crystal": 35}}}, "lowest_resonance": {"frequency_THz": 1.4}, "the_guest's_neighbours": [{"to": "1 Ge", "distance_Å": 2.36, "stretching_constant_eV_per_Å2": 9.5}, {"to": "3 Ge", "distance_Å": 2.37, "stretching_constant_eV_per_Å2": 8.4}], "Si's_neighbours_in_the_pure_crystal": [{"to": "4 Ge", "distance_Å": 2.41, "stretching_constant_eV_per_Å2": 7.2}], "principal_stiffnesses_against_moving_that_atom_alone_eV_per_Å2": {"Rh": [13.3, 13.3, 15.2], "Si in the pure crystal": [12.3, 12.3, 12.3]}}}, "agreement": "At 300 K, 1e20 of these defects per cm³ lower the mean conductivity by 76% in r²SCAN and 73% in PBEsol. So the methods agree closely on the added resistivity, whose largest value is 1.01 times the smallest. Beside that of the Si that it replaces, the guest's mean stiffness is 6% higher in r²SCAN and 13% higher in PBEsol. In r²SCAN and PBEsol the change of the bonds alone scatters more than that of mass. The lowest resonance is at 1.5 THz in r²SCAN and 1.4 THz in PBEsol.", "structure": {"host": {"cell_in_Å": {"r²SCAN": {"a": 5.553}, "HSE06": {"a": 5.546}, "PBEsol": {"a": 5.56}}, "sites_in_r²SCAN": [["Ge", "4a", 0.0, 0.0, 0.0], ["Si", "4c", 0.25, 0.25, 0.25]], "starting_structure": "a calculated one from the Materials Project"}, "the_guest's_place_in_r²SCAN_as_fractions_of_the_cell": [0.258, 0.258, 0.242], "nearby_atoms_in_r²SCAN_in_Å_from_the_guest_with_x_along_a_and_y_in_the_plane_of_a_and_b": [["Rh", 0.0, 0.0, 0.0], ["Ge", -1.42, -1.42, -1.26], ["Ge", 1.26, -1.42, 1.42], ["Ge", -1.42, 1.26, 1.42], ["Ge", 1.38, 1.38, -1.38], ["Si", 2.75, 2.75, 0.02], ["Si", -2.79, -0.03, -2.71], ["Si", -0.02, 2.75, -2.75], ["Si", 2.71, -0.03, 2.79], ["Si", 2.71, -2.79, 0.03], ["Si", -0.03, -2.79, -2.71], ["Si", 2.75, -0.02, -2.75], ["Si", -2.79, 2.71, 0.03], ["Si", -0.03, 2.71, 2.79], ["Si", -2.83, -2.83, 0.06], ["Si", -0.06, -2.83, 2.83], ["Si", -2.83, -0.06, 2.83]]}, "notes": {"on all the methods": ["These values are for this defect alone, spread at random, with no clusters or precipitates. The higher concentrations may be far more than the crystal can dissolve.", "Scattering by the defect's spin, or by its hopping between equivalent distortions, is left out.", "Spin–orbit coupling is left out.", "In r²SCAN, the added resistivity at 1e20 per cm³ changes by 1.7% without the finest mesh of wavevectors, by relaxation times, and by 3.3% if the second neighbours' own force constants come from the strain alone.", "The real material's atoms are disordered, which scatters phonons strongly. This ordered model conducts much better, so a defect lowers its conductivity by a larger share.", "The pure crystal's own force constants and scattering rates were calculated once beforehand, in 105 core-hours, which the runs below leave out."]}, "run_times": ["r²SCAN relaxation in VASP, 2 runs (64 to 216 atoms): 408 to 1,616 s each on 32 vCPUs (AMD EPYC).", "r²SCAN relaxation in VASP (64 atoms): 95 s on 16 vCPUs (Intel Xeon).", "r²SCAN force constants in VASP, 2 runs (64 atoms): 378 to 1,680 s each on 16 vCPUs (AMD EPYC, Intel Xeon).", "the change in the force constants, and the supercell's stability, 4 runs: 1 to 2 s each on 4 vCPUs (AMD EPYC).", "r²SCAN force constants in VASP, 3 runs (216 atoms): 1,906 to 2,864 s each on 32 vCPUs (AMD EPYC, Intel Xeon).", "the T-matrix, and the Boltzmann equation in phono3py, 3 runs: 247 to 290 s each on 16 vCPUs (AMD EPYC, Intel Xeon).", "the scattering's phase shifts, for any resonances, 3 runs: 97 to 102 s each on 16 vCPUs (AMD EPYC, Intel Xeon).", "HSE06 relaxation in VASP (64 atoms): 748 s on 16 vCPUs (AMD EPYC).", "HSE06 single point, with the orbitals' phases, in VASP (64 atoms): 360 s on 16 vCPUs (Intel Xeon).", "HSE06 force constants in VASP, 3 runs (64 atoms): 1,075 to 1,370 s each on 16 vCPUs (AMD EPYC).", "PBEsol relaxation in VASP (64 atoms): 129 s on 16 vCPUs (AMD EPYC).", "PBEsol force constants in VASP (64 atoms): 351 s on 16 vCPUs (AMD EPYC)."]}